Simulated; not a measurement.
{"formula": "Y5Tl3", "space_group": "P6_3/mcm", "property": "relaxed structure and formation energy", "method": {"name": "r²SCAN", "program": "our DFT code", "known_error": "On alloys and other crystals with few anions or none in our tests, it missed measured formation enthalpies by 0.05 eV per atom and volumes by 1.5% on average. Its competing phases and elements may have used one too. Put on one zero, their energies agreed within 0.13 meV per atom in nine of ten, but about one magnetic run in fifty ended in another state."}, "notes": ["A learned potential took the relaxation's first steps, and DFT finished it. No distortion of lower symmetry was looked for, except any that an order of spins or orbitals brings, so the crystal may be unstable against one.", "The values with spin–orbit coupling rest on a further run, with no atom moved. All the others leave it out. In our tests on six compounds, our DFT code and VASP differed by 0.01 eV per atom on average in the coupling's effect on the formation energy.", "The hull is built from a list of measured and predicted phases of these elements, in the same method. Most of those were relaxed by a learned potential and then loosely by DFT, which in a few left the potential's cell as it was.", "In our tests the cohesive energies of 22 transition metals missed by 0.4 eV per atom on average, and a compound carries its elements' errors in proportion.", "Without spin–orbit coupling, which lowers free atoms of Tl, Pb, Bi and Po, the cohesive energy is too high.", "The states at the Fermi level are averaged over about 0.1 eV.", "A label such as Y1 counts that element's sites, in the structure's order.", "The formation energy is relative to hcp Y (ferromagnetic in r²SCAN, unlike the real metal; the moments lower it by about 40 meV per atom) and hcp Tl."], "structure": {"cell": {"a": 9.002, "c": 6.68}, "sites": [["Y", "4d", "1/3", "2/3", 0], ["Y", "6g", 0.2385, 0, 0.25], ["Tl", "6g", 0.5985, 0, 0.25]], "relaxed_in": "r²SCAN", "before_relaxation": {"source": "a calculated one from the Materials Project", "space_group": "P6_3/mcm", "cell": {"a": 9, "c": 6.696}, "sites": [["Y", "4d", "1/3", "2/3", 0], ["Y", "6g", 0.2384, 0, 0.25], ["Tl", "6g", 0.5985, 0, 0.25]]}}, "values": {"formation_energy_eV_per_atom": -0.468, "energy_above_hull_meV_per_atom": 10, "cohesive_energy_eV_per_atom": 3.82, "band_gap_eV": 0.0, "states_at_fermi_level_per_eV_per_atom": 1.08, "unenhanced_sommerfeld_coefficient_mJ_per_K2_per_mol_of_atoms": 2.54, "density_g_per_cm3": 7.49, "volume_Å3_per_atom": 29.3, "magnetic_order": "none", "formation_energy_with_spin_orbit_eV_per_atom": -0.526, "band_gap_with_spin_orbit_eV": 0.0, "states_at_fermi_level_with_spin_orbit_per_eV_per_atom": 0.96, "dimensions_of_bonding": 3, "is_polar": false, "nearest_neighbours_Å": {"Y–Tl": 3.15}, "neighbours": {"Y1": "6 Tl at 3.21 Å and 8 Y (2 at 3.34 and 6 at 3.88 Å)", "Y2": "5 Tl (2 at 3.15, 1 at 3.24 and 2 at 3.65 Å) and 10 Y (2 at 3.72, 4 at 3.88 and 4 at 3.97 Å)", "Tl": "9 Y (7 at 3.15 to 3.24 and 2 at 3.65 Å) and 2 Tl at 3.78 Å"}, "lowest_mixture_of_other_formulas": [{"formula": "Y3Tl2", "space_group": "I4/mcm", "share_of_atoms": 0.938, "formation_energy_eV_per_atom": -0.51, "structure_is_by_analogy": true}, {"formula": "Y", "share_of_atoms": 0.062}], "energy_above_that_mixture_meV_per_atom": 10}, "notes_on_the_results": {"notes": ["Learned potentials relaxed some other structures of this formula and put them higher, and DFT didn't calculate them, so one may still be lower. The nearest are in space groups P4/ncc and I4/mcm, and are estimated to lie about 20 and 20 meV per atom higher.", "The relaxed crystal is itself among the listed phases, one from the Materials Project, and the Materials Project or the COD lists a sample in its space group.", "No lower state came from starting with parallel or opposed spins."]}, "run_times": {"relaxation_and_ground_state": ["Our DFT code, r²SCAN single point, 8 runs (16 atoms): from 14 s (96 k-points, light settings) to 77 s (96 k-points, spin-polarised, light settings) on 4 vCPUs (AMD EPYC), summing to 7.0 min.", "Our DFT code, r²SCAN single point, 8 runs: from 14 s (16 atoms, 288 k-points) to 2.3 min (32 atoms, 48 k-points, spin-polarised, light settings) on 16 vCPUs (AMD EPYC), summing to 6.0 min.", "Our DFT code, r²SCAN relaxation (16 atoms, 150 k-points, 4 steps): 12 s on 16 vCPUs (AMD EPYC).", "Our DFT code, r²SCAN single point with band energies (16 atoms, 150 k-points, bands at 68 k-points): 12 s on 16 vCPUs (AMD EPYC).", "Our DFT code, r²SCAN single point with density of states (16 atoms, 80 k-points, 640-point k-mesh for the density of states): 12 s on 16 vCPUs (AMD EPYC).", "Our DFT code, r²SCAN+SOC single point with density of states (16 atoms, 80 k-points, 640-point k-mesh for the density of states): 50 s on 16 vCPUs (AMD EPYC).", "Together these used 2.5 vCPU-hours."]}}